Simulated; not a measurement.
{"formula": "BiB2O4F", "space_group": "P3_2", "property": "doping limits", "method": {"name": "r²SCAN supercells of the charged native defects, at one k-point, corrected for their size, and set against HSE06's band edges", "program": "VASP 6.6.1, with our DFT code for the band edges and the permittivity, and pydefect 0.10.1 for the correction", "known_error": "Where two crystals' limits differed by 0.75 eV or more, the one with the lower value had reached the higher measured carrier density in 26 of 26 p-type pairs, mostly against three oxides, and 36 of 47 n-type ones, and in wide gaps the limits can be too hopeful by 0.7 eV or more."}, "notes": ["A limit is the Fermi level at which the first of these native defects costs nothing, and says nothing of whether a dopant dissolves or is shallow. The growth may be as rich in F as the element is at 0 K, and isn't limited by the hot gas.", "The remaining notes are on the crystal's structure and ground state.", "With spin–orbit coupling a gap in r²SCAN is usually too narrow, so it needn't be nearer the real one than the gap without."], "structure": {"cell": {"a": 6.722, "c": 6.47}, "sites": [["Bi", "3a", 0.0393, 0.4331, 0], ["B", "3a", 0.017, 0.3965, 0.4506], ["B", "3a", 0.0237, 0.9035, 0.0018], ["O", "3a", 0.0375, 0.0946, 0.886], ["O", "3a", 0.149, 0.5914, 0.3149], ["O", "3a", 0.1529, 0.3528, 0.6007], ["O", "3a", 0.3108, 0.1089, 0.6404], ["F", "3a", 0.5763, 0.1445, 0.9025]], "relaxed_in": "r²SCAN", "starting_structure": "a measured one from the Crystallography Open Database"}, "values": {"host_band_gap_eV": 5.95, "p_type_limit_above_valence_band_eV": 1.9, "n_type_limit_below_conduction_band_eV": null, "growth_for_these_limits": "the best for each doping"}, "ground_state": {"method": "r²SCAN", "program": "our DFT code", "energy_above_hull_meV_per_atom": 0, "magnetic_order": "none"}, "notes_on_the_results": {"notes": ["The limits are from vacancies of Bi, B, O and F; interstitial Bi, B, O and F; the antisites F on O, F on B, F on Bi, O on B, O on Bi, B on F, B on O, Bi on F, Bi on O and O on F. Of the sites of O, only three were calculated. Net charges are in brackets, with any spin. With its electrons paired, each is taken at its usual charges, or, if it has none, at growing charges of both signs, up to one that is too great for it, and beyond 4 only as far as its ions' full charges lead. Unpaired electrons are tried where one of those states has a level for them. A listed state needn't be the defect's stable one anywhere in the gap, and at a high charge may include carriers that the host traps beside it. The supercell has 72 atoms, and its images lie 9.3 Å apart. There, at one mean-value k-point, away from Γ, VASP relaxed 212 defect structures with PBEsol, and then, with r²SCAN, each defect's best at each charge that it held. A relaxation stops, often at its first step in the second functional, once it is predicted to gain under 4 meV more in the first or 8 meV in the second, and that gain is counted. One that runs out of steps may have up to 50 meV left. The size correction (after Kumagai and Oba) uses a static permittivity of 12.3 to 14.9 by axis.", "Aligned by the mean electrostatic potential, HSE06's valence-band top lies 0.77 eV below r²SCAN's, and its conduction-band bottom 0.26 eV above r²SCAN's, whose gap is 4.92 eV with the supercell's settings. These values leave out spin–orbit coupling, which narrows the ground state's gap by 0.91 eV. The chemical potentials are bounded by the crystal's competing phases, calculated in our DFT code with r²SCAN at 0 K, and by O₂ at 1000 K and 1 bar, with free energies from CODATA and the NIST-JANAF tables. Any lower form of its own formula is ignored.", "p-type limit: 1.90 eV, counted from the valence-band top into the gap. With the Fermi level there, F on O (+) and the F vacancy (+) cost nothing. This is in the growth that favours p-type doping most, with chemical potentials, counted from the elements at 0 K, of −2.40 eV for Bi, −4.71 eV for B, −1.10 eV for O and −2.74 eV for F, in equilibrium with O₂ gas at 1000 K and 1 bar and solid B₂O₃ from the Materials Project.", "In that growth, with the Fermi level at the valence-band top, the formation energies, in the order in which the donors would pin it, are −1.90 eV for F on O (+), −1.90 eV for the F vacancy (+), −3.43 eV for the O vacancy (2+), −5.15 eV for B on F (4+), −3.43 eV for interstitial B (3+), −4.98 eV for B on O (5+), −3.75 eV for Bi on F (4+), −4.13 eV for Bi on O (5+), −1.79 eV for interstitial Bi (3+), −2.01 eV for B on O (4+, spin 1/2), −1.73 eV for Bi on O (4+, spin 1/2), −1.16 eV for B on F (3+, spin 1/2), −0.82 eV for Bi on F (3+, spin 1/2), 0.46 eV for interstitial B (2+, spin 1/2), 0.74 eV for Bi on O (3+), 1.12 eV for B on O (3+), 1.50 eV for interstitial Bi (2+, spin 1/2), 2.13 eV for Bi on F (2+), 4.05 eV for O on B (3+), 2.82 eV for B on F (2+), 3.63 eV for Bi on O (2+, spin 1/2), 5.98 eV for O on Bi (3+), 4.43 eV for B on O (2+, spin 1/2), 4.64 eV for O on Bi (2+, spin 1/2), 2.50 eV for interstitial F (+), 5.45 eV for O on B (2+, spin 1/2), 7.12 eV for F on B (2+), 5.43 eV for O on Bi (+, spin 1), 5.51 eV for Bi on F (+, spin 1/2), 6.08 eV for O on B (+), 6.42 eV for Bi on O (+), 6.61 eV for B on F (+, spin 1/2), 7.13 eV for B on O (+) and 7.78 eV for F on B (+, spin 1/2). Where a defect costs more at a greater charge, by these energies it never takes that charge with the Fermi level in the gap. For a lower form of O on B (+), a lower form of O on B (3+), a lower form of B on O (3+) and a lower form of B on O (5+) there is only a rough estimate from PBEsol, by which each would pin the Fermi level later. F on O (+) has 1 B at 1.51 Å, where O had 1 B at 1.45 Å and 2 Bi at 2.19 to 2.25 Å (of which 2 Bi are now 2.45 to 2.56 Å away).", "n-type limit: not settled, since the atoms didn't settle around one form of F on B (4−), which might pin first. The structures that did settle put it at 1.58 eV or more, counted from the conduction-band bottom into the gap. With the Fermi level at that value, O on F (−) and the Bi vacancy (3−) cost nothing. This is with chemical potentials, counted from the elements at 0 K, of 0.00 eV for Bi, −2.22 eV for B, −2.76 eV for O and −3.48 eV for F, in equilibrium with elemental Bi, solid BiF₃ from the Materials Project and solid B₂O₃ from the Materials Project.", "In that growth, with the Fermi level at the conduction-band bottom, the formation energies, in the order in which the acceptors would pin it, are −1.58 eV for O on F (−), −4.73 eV for the Bi vacancy (3−), −4.16 eV for the B vacancy (3−), −5.04 eV for F on Bi (4−), −4.00 eV for F on B (4−), −1.98 eV for O on F (2−, spin 1/2), −0.78 eV for interstitial F (−), −2.78 eV for O on Bi (4−, spin 1/2), −1.37 eV for interstitial F (2−, spin 1/2), −1.90 eV for interstitial O (3−, spin 1/2), −1.21 eV for interstitial O (2−), −2.76 eV for O on B (5−), −1.35 eV for F on B (3−, spin 1/2), −1.27 eV for O on Bi (5−), −0.48 eV for the Bi vacancy (2−, spin 1/2), −0.35 eV for the B vacancy (2−, spin 1/2), −0.34 eV for the F vacancy (2−, spin 1/2), −0.37 eV for O on Bi (3−), −0.22 eV for O on B (4−, spin 1/2), −0.13 eV for F on Bi (3−, spin 1/2), 0.20 eV for O on B (3−), 1.77 eV for B on F (4−), 0.55 eV for the F vacancy (−), 1.70 eV for B on O (3−), 2.34 eV for B on F (3−, spin 1/2), 2.86 eV for Bi on O (3−), 2.21 eV for F on Bi (2−), 2.44 eV for F on B (2−), 2.70 eV for O on Bi (2−, spin 1/2), 2.83 eV for Bi on F (2−), 3.01 eV for O on B (2−, spin 1/2), 3.24 eV for B on O (2−, spin 1/2), 1.74 eV for interstitial O (−, spin 1/2), 3.71 eV for B on F (2−), 4.40 eV for Bi on F (−, spin 1/2), 4.44 eV for Bi on O (−), 4.80 eV for B on O (−), 5.73 eV for B on F (−, spin 1/2), 5.98 eV for O on Bi (−), 6.66 eV for F on Bi (−, spin 1/2), 6.70 eV for O on B (−) and 6.82 eV for F on B (−, spin 1/2). Where a defect costs more at a greater charge, by these energies it never takes that charge with the Fermi level in the gap. For a lower form of O on B (5−), B on F (5−), a lower form of Bi on F (2−), Bi on F (4−), Bi on F (3−) and Bi on O (4−) there is only a rough estimate from PBEsol, by which each would pin the Fermi level later. O on F (−) has 1 B at 1.42 Å, where F had 1 B at 1.44 Å, and lies 0.3 Å off the site.", "HSE06 often falls short in a gap this wide. DD-RSH-CAM, a hybrid whose exact exchange follows the crystal's screening in r²SCAN, puts the band edges 7.4 eV apart, by our DFT code and without spin–orbit coupling. In oxides that is often 0.5 eV or more too wide. With its edges in place of HSE06's, the same defects would give a p-type limit of 2.92 eV. In our tests on four oxides and nitrides, published n-type limits lay within about 0.2 eV of DD-RSH-CAM's, and three p-type ones between the two hybrids'.", "Interstitial Bi (5+), interstitial Bi (4+), F on B (4+), F on B (3+), F on Bi (2+) and F on Bi (+) are left out, since each doesn't hold that charge here, and takes electrons from the valence band or from distant atoms. O on B (6−), O on Bi (6−) and Bi on O (2−) are left out, since each doesn't hold that charge here, and gives electrons to the conduction band or to distant atoms. Whether a defect holds a charge was tested only in PBEsol or r²SCAN, so a state that is left out might be held with the Fermi level between r²SCAN's band edge and HSE06's. One of the runs for O on Bi (5−) gave no usable energy, so a cheaper form may have been missed. A hole or an electron in a wide orbital that is made of a band's own states is taken to move with that band's edge from r²SCAN to HSE06. The formation energies above include that change, which is 0.77 eV for O on B (2+, spin 1/2), 1.53 eV for O on Bi (3+) and 0.77 eV for F on Bi (3−, spin 1/2).", "The remaining notes are on the crystal's structure and ground state.", "Without spin–orbit coupling, a wide gap in r²SCAN of an oxide of Bi is typically within about 10% of the measured edge of absorption."]}, "run_times": {"this_property": ["Our DFT code, r²SCAN single point (24 atoms, 4×4×4 k-mesh): 18 s on 4 vCPUs (AMD EPYC).", "Our DFT code, HSE06 single point with band energies (24 atoms, 3×3×3 k-mesh, bands at 4 k-points): 93 s on 16 vCPUs (AMD EPYC).", "Our DFT code, r²SCAN single point with band energies (24 atoms, 96 k-points, bands at 4 k-points): 23 s on 4 vCPUs (AMD EPYC).", "Our DFT code, r²SCAN DFPT Γ-point phonons, permittivity and Born charges with their ground state (24 atoms, 4×4×4 k-mesh, further k-points of its own for the field's response): 48 s on 16 vCPUs (AMD EPYC).", "pydefect, finite-size charge corrections, 291 runs: 2 to 3 s each on 4 vCPUs, summing to 12 min.", "Our DFT code, r²SCAN DFPT permittivity and Born charges with their ground state (24 atoms, 4×4×4 k-mesh, further k-points of its own for the field's response): 11 s on 16 vCPUs (AMD EPYC).", "Our DFT code, RPA@r²SCAN dielectric matrix at one q-point with its ground state (24 atoms, 3 k-points, 1,056 empty bands, 150 eV screening cutoff): 36 s on 16 vCPUs (AMD EPYC).", "Our DFT code, DD-RSH-CAM single point (24 atoms, 3×3×3 k-mesh): 43 s on 16 vCPUs (AMD EPYC).", "Our DFT code, DD-RSH-CAM's screened stand-in single point with band energies (24 atoms, 3×3×3 k-mesh, bands at 4 k-points): 90 s on 16 vCPUs (AMD EPYC).", "Its runs, timed or not, include those on the perfect crystal, and any on an element, but not those behind its hull of competing phases."]}}